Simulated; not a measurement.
{"formula": "SrRhSb", "space_group": "P2_1/c", "property": "surface energy and work function", "of": {"face": "(1 0 0)", "termination": "Sr, with Sb at 0.28 Å beneath it as cut"}, "method": {"name": "r²SCAN+rVV10 on a slab", "program": "dft", "known_error": "In our r²SCAN tests, work functions were 0.2 eV too low on average and up to 0.7 (37 faces of 16 crystals), and five elements' mean surface energies within 21% of measurement; compounds' are untested."}, "notes": ["The surface stress is rough: in our test on one face of a metal, it went from 0.8 to 1.9 N/m with the mesh and the thickness.", "The cut breaks 14.5 Sr–Sb (3.50 to 3.53 Å) and 7.3 Sr–Rh (3.28 Å) bonds per nm², for the two new faces together.", "The slab is bare and stoichiometric. A learned potential (PET-OMat) chose its cut and starting positions, from which r²SCAN+rVV10 relaxed it. A reconstruction may have been missed, and no other thickness was tried.", "The values leave out spin–orbit coupling."], "structure": {"cell": {"a": 6.576, "b": 6.659, "c": 8.26, "beta": 121.79}, "sites": [["Sr", "4e", 0.2089, 0.1382, 0.4084], ["Rh", "4e", 0.3748, 0.5975, 0.3194], ["Sb", "4e", 0.2593, 0.6336, 0.569]], "relaxed_in": "r²SCAN+rVV10", "starting_structure": "a calculated one from the Alexandria database", "slab": {"atoms": 24, "thickness_A": 11.2, "surface_cell": {"a": 6.66, "b": 8.26, "gamma": 90.0}}}, "values": {"surface_energy_J_per_m2": 0.71, "work_function_eV": 2.89, "tensile_surface_stress_averaged_over_directions_N_per_m": 1.4, "outer_atoms_move_out_from_slab_middle_A": {"Sr": -0.07}}, "ground_state": {"method": "r²SCAN+rVV10", "program": "dft", "energy_above_hull_meV_per_atom": 4, "magnetic_order": "none"}, "run_times": {"this_property": ["The learned potential PET-OMat, first guess at the structure, which DFT may not use (12 atoms): 10 s on 4 vCPUs (Intel Xeon).", "The learned potential PET-OMat, screening and relaxations of candidate slabs, 3 runs (at most 112 atoms): from 50 s (1 face) to 5.8 min (15 faces) on 16 vCPUs (AMD EPYC), summing to 8.1 min.", "r²SCAN+rVV10 relaxation in a fixed cell, 4 runs (cell with vacuum): from 30 s (24 atoms, 30 k-points, 5 steps) to 3.5 min (48 atoms, 18 k-points, 6 steps) on 16 vCPUs, summing to 7.2 min.", "r²SCAN+rVV10 single point, 6 runs: from 43 s (24 atoms, 81 k-points, cell with vacuum) to 3.4 min (48 atoms, 36 k-points, cell with vacuum) on 16 vCPUs, summing to 8.6 min.", "r²SCAN+rVV10 single point (12 atoms, 756 k-points): 2.4 min on 4 vCPUs (Intel Xeon 6975P-C).", "Together these used 6.5 vCPU-hours.", "These runs were for 4 cuts of its faces together."]}}